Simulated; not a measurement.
{"formula": "LaPtGe3", "space_group": "P2/m", "property": "plasma frequency and Fermi velocity", "method": {"name": "r²SCAN", "program": "The DFT code and BoltzTraP2 26.3.1", "known_error": "In our tests on 28 metals, its plasma frequencies missed the measured ones by 13% in the median and were mostly too high, most of all in the magnets Fe and FeSn, at 1.7 and 2.6 times the measured."}, "notes": ["BoltzTraP2 interpolated the bands from 741 irreducible k-points. The sums over the Fermi surface are at 300 K, without spin–orbit coupling. The plasma frequency is Drude's, unscreened. All electrons are taken to have one mean free path λ, which isn't calculated. Correlations that make electrons heavier are left out."], "caution": "The crystal's structure or ground state is in some doubt; see the notes after the results.", "structure": {"cell": {"a": 4.351, "b": 4.301, "c": 11.436, "beta": 100.71}, "sites": [["La", "2m", 0.1699, 0, 0.3347], ["Pt", "2n", 0.4161, 0.5, 0.7787], ["Ge", "2m", 0.3721, 0, 0.8935], ["Ge", "2n", 0.0428, 0.5, 0.1091], ["Ge", "2n", 0.2782, 0.5, 0.5594]], "relaxed_in": "r²SCAN", "starting_structure": "a calculated one from the Alexandria database"}, "values": {"plasma_frequency_eV": 3.62, "rms_fermi_velocity_1e5_m_per_s": 6.03, "resistivity_times_mean_free_path_1e-16_ohm_m2": 24.4, "lowest_plasma_frequency_eV": 2.15, "highest_plasma_frequency_eV": 4.3, "resistivity_times_mean_free_path_along_best_axis_1e-16_ohm_m2": 18.5, "resistivity_times_mean_free_path_along_worst_axis_1e-16_ohm_m2": 60.9}, "ground_state": {"method": "r²SCAN", "program": "dft", "energy_above_hull_meV_per_atom": 54, "magnetic_order": "none"}, "notes_on_the_results": {"notes": ["The plasma frequency is 4.30 eV along b, 4.02 at 7° from a and 2.15 at 7° from the normal to the ab plane, with a root mean square of 3.62. On their own k-mesh, these sums have 0.29 states per eV and atom at the Fermi level.", "The resistivity times λ is 18.5 × 10⁻¹⁶ Ω m² along b, 19.1 at 6° from a and 60.9 at 6° from the normal to the ab plane, with a harmonic mean of 24.4.", "The remaining notes are on the crystal's structure and ground state.", "Another structure of this formula, one built by analogy with a form of LaNiGe₃, in space group I4mm, lies 43 meV per atom below the crystal."]}, "run_times": {"this_property": ["r²SCAN single point with band energies, 5 runs (10 atoms, 243 k-points): from 7 s (bands at 104 k-points) to 96 s (bands at 741 k-points) on 16 vCPUs, summing to 3.0 min.", "BoltzTraP2, band interpolation and Boltzmann transport, 3 runs (10 atoms, 5 bands): from 3 s (104 irreducible k-points) to 4 s (741 irreducible k-points) on 4 vCPUs (Intel Xeon), summing to 10 s.", "Together these used 49 vCPU-minutes."]}}